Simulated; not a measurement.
{"material": "amorphous SiO₂/largely crystalline HfO₂ with an oxide layer of 75% Nb and 25% Ac", "family": "dipole layers between amorphous silica and largely crystalline hafnia", "design": {"dopant": "Ac", "codopant": "Nb", "share": 75}, "added_cations_1e14_per_cm2": {"Ac": 1.81, "Nb": 5.44}, "method": "Learned potentials made this structure. NEP89 quenched the two films, and PET-MAD relaxed them, and then, with every mass set to 25 u, melted the middle of the stack at 5000 K, held it at 3200 K for 4.5 ps, cooled it to 1400 K in 9 ps and then to 100 K, and relaxed it. r²SCAN at 500 eV (PAW, Γ point, dipole correction) then relaxed it for up to 12 steps, towards 0.12 eV/Å. Atoms tagged 0 stayed where the potentials put them, and those tagged 2 moved as one body. The undoped stacks' and crystalline oxides' values were calculated beforehand in the DFT code, with the same PAW files. A threshold shift is the vacuum step of a blank, which is the same stack with a layer of HfO₂, less this stack's.", "check_against_measurements": "This method missed its check: for six elements, differences between mean shifts were 0.32 V off, where 0.25 was allowed and predicting no change gives 0.44. That supports a large change's direction, and not its size. The other quantities are unchecked. No measured shift was compared for Ac. No measured shift was compared for Nb.", "limits": "There is no silicon channel, gate metal or fixed charge, and the layer was put at the interface by hand. The potentials have no explicit long-range electrostatics. PET-MAD's energies favour large dipoles more than r²SCAN's do, so it probably exaggerates differences between layers. The slab's free faces can set its gap. The melt's height is fixed by an assumed volume for each oxide, which the added thickness mostly repeats.", "note": "This is one small glass. Its step scatters from glass to glass by 0.6 to 1.2 V, depending on the layer, so only the mean of many is a prediction. A state's shares are as the DFT code divides it among the atoms, and another division would give other shares.", "zero_of_the_shifts": "The blank only adds HfO₂ to HfO₂, which should shift nothing, yet its vacuum step lies 0.26 ± 0.05 V from that of the stack with no layer, for an unknown cause. So the zero of these shifts is unsure by about that much, and those from the blank were mostly more negative than the measured ones. This layer's mean shift is negative from the blank and positive from the stack with no layer, so the calculation doesn't show which way it moves a threshold.", "threshold_shift_of_all_cells_V": {"mean": -0.181, "standard_error": 0.074, "cells": 128, "mean_from_the_stack_with_no_layer": 0.084}, "r2SCAN": {"vacuum_step_hafnia_less_silica_eV": 0.535, "slab_gap_eV": 1.938, "highest_filled_state_shares": {"O": 0.94, "Si": 0.0, "Hf": 0.06, "Nb": 0.0, "Ac": 0.0}, "lowest_empty_state_shares": {"O": 0.33, "Si": 0.01, "Hf": 0.03, "Nb": 0.63, "Ac": 0.0}, "threshold_shift_V": -1.082, "largest_force_left_eV_per_angstrom": 0.103, "dopants": {"Ac": {"effective_coordination_number": 5.56, "oxygen_bond_angstrom": 2.528, "share_of_its_oxygens_on_Si": 0.2, "share_of_its_oxygens_on_Hf": 0.6}, "Nb": {"effective_coordination_number": 4.27, "oxygen_bond_angstrom": 1.9, "share_of_its_oxygens_on_Si": 0.17, "share_of_its_oxygens_on_Hf": 0.48}}, "Si_O_Si_bridges": 45, "oxygens_on_one_Si": 6, "O_O_bonds": 0}, "structure_from_the_learned_potentials": {"cell_angstrom": [10.5, 10.5, 30.0], "elements": "O O Si Si O O O O O Si O O O Si Si Si O O Si O Si O O Si O Si O Si O O O O O O O Si Si O Si O Si Si Si O O O Si Si O Si O O O O Si O O Si O O O O O O Si O O O O O Si O Hf O O O O Hf Hf Hf O O O O O Hf O Hf O Hf O O O O Hf Hf O O Hf O O O Hf Hf Hf O O O O Hf O O Hf O O Hf Hf O O O O O O O O Hf O Hf O O O O Hf O O O Hf Hf O Hf O O Hf O O Nb O O O O Ac Nb O Nb Nb O O O O O O O O O O Ac O Nb O Nb", "tags": "01011100010100111110101100111011011000000010000101000001101110110101001122121222111121212111222212121112122211222112112212211112111212212221121211111111111111111111111111", "positions_angstrom": [[4.548, 9.423, 6.31], [9.856, 3.466, 9.404], [1.286, 8.733, 8.919], [0.653, 2.554, 9.788], [3.326, 0.61, 14.761], [3.294, 0.918, 10.554], [8.358, 1.677, 8.48], [8.595, 7.397, 7.773], [8.01, 4.345, 7.585], [4.403, 6.481, 10.288], [7.079, 8.586, 5.82], [0.641, 1.435, 10.972], [4.397, 6.359, 8.697], [4.321, 5.8, 7.2], [5.274, 8.646, 11.918], [3.258, 10.043, 13.588], [8.936, 9.06, 9.883], [7.776, 5.868, 12.674], [9.0, 6.67, 11.927], [0.946, 1.65, 8.462], [9.358, 7.588, 9.194], [2.76, 8.645, 8.231], [5.898, 1.282, 9.728], [4.616, 3.494, 13.579], [8.089, 6.135, 5.594], [7.242, 4.876, 6.24], [6.616, 9.067, 11.121], [4.364, 1.853, 9.771], [4.628, 9.901, 12.683], [6.336, 0.711, 5.338], [4.265, 8.015, 10.808], [3.198, 5.626, 10.949], [6.229, 2.314, 7.377], [8.794, 8.826, 18.909], [3.263, 3.562, 12.658], [0.662, 1.818, 6.851], [0.393, 9.435, 6.244], [3.767, 2.085, 8.312], [6.037, 2.273, 5.78], [2.039, 2.406, 6.275], [8.977, 3.139, 8.049], [6.831, 1.205, 8.378], [1.856, 0.342, 11.087], [0.237, 0.528, 5.945], [6.647, 10.227, 7.757], [4.456, 2.57, 5.639], [3.451, 2.866, 6.894], [8.196, 9.338, 11.319], [1.895, 8.942, 5.802], [3.114, 4.026, 11.098], [9.952, 2.892, 6.766], [6.951, 3.549, 5.268], [3.434, 4.455, 7.176], [9.718, 8.455, 5.651], [8.378, 7.651, 6.186], [4.427, 3.324, 10.442], [1.79, 3.587, 10.3], [3.227, 8.516, 6.657], [8.204, 0.312, 12.061], [10.268, 5.867, 12.552], [2.017, 10.428, 12.619], [3.613, 6.975, 6.33], [6.903, 7.101, 17.297], [5.786, 5.886, 10.942], [6.135, 9.835, 6.259], [8.868, 6.513, 10.321], [0.512, 7.299, 9.095], [8.884, 8.242, 12.32], [0.296, 9.447, 7.857], [5.799, 5.492, 6.634], [6.161, 6.008, 12.516], [1.419, 9.515, 10.295], [1.472, 0.138, 23.202], [5.307, 8.892, 22.723], [6.498, 10.415, 21.063], [0.104, 0.142, 24.675], [1.423, 4.822, 16.324], [9.309, 1.888, 24.303], [1.471, 7.138, 23.201], [9.309, 8.886, 24.305], [3.56, 8.844, 19.02], [3.844, 3.739, 20.721], [9.26, 0.1, 20.784], [9.24, 5.114, 15.33], [5.352, 7.141, 24.681], [4.92, 9.023, 20.637], [8.164, 0.138, 24.731], [4.959, 5.363, 20.695], [2.584, 1.888, 22.919], [10.265, 5.381, 20.632], [0.978, 5.294, 18.941], [6.456, 7.153, 21.029], [0.104, 7.141, 24.676], [8.164, 3.639, 24.729], [4.056, 8.887, 24.306], [6.72, 7.138, 23.207], [5.024, 9.03, 16.143], [0.057, 5.394, 22.718], [10.334, 1.904, 20.625], [7.832, 1.888, 22.919], [0.95, 8.913, 18.89], [6.927, 3.259, 17.521], [2.497, 7.184, 19.253], [1.472, 3.638, 23.202], [2.476, 3.738, 19.393], [8.163, 7.137, 24.732], [5.352, 0.14, 24.68], [7.833, 5.389, 22.918], [0.527, 3.318, 14.072], [2.4, 0.064, 19.352], [7.834, 8.888, 22.919], [5.352, 3.64, 24.681], [4.056, 5.388, 24.307], [1.192, 7.134, 20.932], [2.768, 7.412, 17.066], [4.057, 1.887, 24.308], [7.67, 10.491, 19.54], [9.144, 7.119, 20.766], [0.057, 8.892, 22.719], [5.306, 5.393, 22.724], [8.818, 5.368, 18.962], [0.104, 3.64, 24.674], [2.911, 3.639, 24.729], [3.589, 5.513, 18.886], [1.147, 3.687, 21.063], [7.603, 3.776, 19.461], [6.239, 5.388, 19.089], [6.721, 0.137, 23.208], [9.806, 3.289, 17.175], [6.279, 8.859, 19.002], [10.074, 7.055, 17.166], [2.912, 0.138, 24.73], [10.301, 8.826, 20.606], [0.057, 1.893, 22.717], [2.585, 8.888, 22.915], [3.895, 0.228, 20.56], [9.308, 5.388, 24.304], [6.72, 3.639, 23.207], [5.305, 1.894, 22.723], [8.362, 1.862, 17.004], [4.19, 3.39, 15.099], [2.911, 7.138, 24.729], [7.572, 7.051, 19.364], [2.584, 5.388, 22.917], [8.342, 9.01, 16.029], [9.713, 4.426, 13.723], [9.212, 3.629, 20.774], [1.328, 1.917, 19.182], [8.452, 1.872, 19.176], [5.483, 4.881, 13.44], [5.006, 4.755, 16.995], [6.649, 8.908, 16.968], [3.02, 8.617, 14.346], [2.976, 9.011, 16.238], [10.377, 5.162, 17.111], [7.039, 0.314, 17.563], [3.415, 3.104, 17.726], [6.512, 3.842, 21.07], [2.675, 0.12, 17.283], [3.876, 7.159, 20.808], [7.914, 1.552, 14.931], [1.186, 0.038, 21.031], [9.815, 0.43, 17.271], [8.458, 3.201, 12.777], [0.951, 9.163, 15.921], [2.063, 2.228, 15.969], [5.697, 2.304, 13.096], [10.012, 9.027, 17.023], [5.682, 7.482, 12.994], [7.49, 1.712, 13.184]]}, "structure_after_r2SCAN": {"cell_angstrom": [10.5, 10.5, 30.0], "elements": "O O Si Si O O O O O Si O O O Si Si Si O O Si O Si O O Si O Si O Si O O O O O O O Si Si O Si O Si Si Si O O O Si Si O Si O O O O Si O O Si O O O O O O Si O O O O O Si O Hf O O O O Hf Hf Hf O O O O O Hf O Hf O Hf O O O O Hf Hf O O Hf O O O Hf Hf Hf O O O O Hf O O Hf O O Hf Hf O O O O O O O O Hf O Hf O O O O Hf O O O Hf Hf O Hf O O Hf O O Nb O O O O Ac Nb O Nb Nb O O O O O O O O O O Ac O Nb O Nb", "tags": "01011100010100111110101100111011011000000010000101000001101110110101001122121222111121212111222212121112122211222112112212211112111212212221121211111111111111111111111111", "positions_angstrom": [[4.548, 9.423, 6.31], [9.858, 3.44, 9.408], [1.286, 8.733, 8.919], [0.656, 2.526, 9.805], [3.335, 0.401, 14.841], [3.318, 0.886, 10.55], [8.358, 1.677, 8.48], [8.595, 7.397, 7.773], [8.01, 4.345, 7.585], [4.41, 6.416, 10.298], [7.079, 8.586, 5.82], [0.677, 1.405, 10.986], [4.397, 6.359, 8.697], [4.321, 5.8, 7.2], [5.304, 8.5, 11.982], [3.275, 9.877, 13.641], [8.945, 8.979, 9.926], [7.787, 5.678, 12.605], [9.032, 6.476, 11.895], [0.946, 1.65, 8.462], [9.357, 7.534, 9.21], [2.76, 8.645, 8.231], [5.902, 1.267, 9.719], [4.584, 3.34, 13.592], [8.089, 6.135, 5.594], [7.242, 4.876, 6.24], [6.651, 8.895, 11.18], [4.37, 1.835, 9.771], [4.676, 9.747, 12.768], [6.336, 0.711, 5.338], [4.282, 7.934, 10.848], [3.192, 5.576, 10.949], [6.229, 2.314, 7.377], [8.726, 8.557, 18.964], [3.259, 3.458, 12.629], [0.662, 1.818, 6.851], [0.393, 9.435, 6.244], [3.767, 2.085, 8.312], [6.037, 2.273, 5.78], [2.039, 2.406, 6.275], [8.977, 3.139, 8.049], [6.831, 1.205, 8.378], [1.893, 0.309, 11.114], [0.237, 0.528, 5.945], [6.647, 10.227, 7.757], [4.456, 2.57, 5.639], [3.451, 2.866, 6.894], [8.226, 9.178, 11.39], [1.895, 8.942, 5.802], [3.118, 3.977, 11.102], [9.952, 2.892, 6.766], [6.951, 3.549, 5.268], [3.434, 4.455, 7.176], [9.718, 8.455, 5.651], [8.378, 7.651, 6.186], [4.439, 3.309, 10.421], [1.802, 3.555, 10.278], [3.227, 8.516, 6.657], [8.229, 0.135, 12.138], [10.291, 5.643, 12.47], [2.09, 10.344, 12.622], [3.613, 6.975, 6.33], [6.827, 6.825, 17.343], [5.784, 5.78, 10.916], [6.135, 9.835, 6.259], [8.878, 6.402, 10.274], [0.512, 7.299, 9.095], [8.936, 8.044, 12.326], [0.296, 9.447, 7.857], [5.799, 5.492, 6.634], [6.176, 5.835, 12.497], [1.429, 9.506, 10.292], [1.372, -0.144, 23.261], [5.207, 8.61, 22.782], [6.427, 10.119, 21.112], [0.004, -0.141, 24.734], [1.406, 4.578, 16.41], [9.209, 1.605, 24.361], [1.371, 6.856, 23.26], [9.209, 8.604, 24.364], [3.487, 8.561, 19.108], [3.752, 3.474, 20.816], [9.18, -0.174, 20.841], [9.291, 4.902, 15.295], [5.252, 6.859, 24.74], [4.854, 8.736, 20.696], [8.064, -0.145, 24.79], [4.885, 5.082, 20.757], [2.484, 1.606, 22.978], [10.186, 5.1, 20.695], [0.914, 5.014, 19.002], [6.37, 6.878, 21.076], [0.004, 6.858, 24.735], [8.063, 3.356, 24.788], [3.956, 8.604, 24.365], [6.62, 6.856, 23.266], [5.006, 8.772, 16.139], [-0.044, 5.111, 22.777], [10.263, 1.632, 20.684], [7.732, 1.606, 22.978], [0.863, 8.638, 18.924], [6.886, 2.99, 17.58], [2.433, 6.902, 19.326], [1.371, 3.356, 23.26], [2.423, 3.461, 19.463], [8.063, 6.855, 24.791], [5.252, -0.142, 24.739], [7.733, 5.107, 22.977], [0.58, 3.116, 14.037], [2.339, -0.212, 19.423], [7.734, 8.605, 22.978], [5.252, 3.358, 24.74], [3.956, 5.105, 24.366], [1.102, 6.861, 20.981], [2.766, 7.17, 17.101], [3.957, 1.604, 24.367], [7.602, 10.218, 19.599], [9.055, 6.842, 20.82], [-0.043, 8.61, 22.778], [5.206, 5.11, 22.783], [8.768, 5.088, 19.013], [0.004, 3.357, 24.733], [2.811, 3.356, 24.788], [3.525, 5.242, 18.964], [1.06, 3.408, 21.114], [7.535, 3.503, 19.522], [6.181, 5.116, 19.148], [6.621, -0.145, 23.267], [9.744, 3.041, 17.147], [6.217, 8.58, 19.043], [10.018, 6.78, 17.206], [2.812, -0.145, 24.789], [10.216, 8.55, 20.665], [-0.044, 1.61, 22.776], [2.485, 8.606, 22.974], [3.826, -0.051, 20.627], [9.208, 5.106, 24.362], [6.62, 3.356, 23.266], [5.205, 1.611, 22.782], [8.298, 1.604, 17.069], [4.11, 3.242, 15.094], [2.811, 6.855, 24.788], [7.494, 6.771, 19.419], [2.484, 5.106, 22.976], [8.314, 8.727, 16.103], [9.767, 4.22, 13.703], [9.128, 3.348, 20.838], [1.266, 1.636, 19.233], [8.42, 1.6, 19.218], [5.494, 4.701, 13.403], [4.944, 4.559, 17.043], [6.613, 8.642, 17.013], [2.976, 8.435, 14.334], [2.953, 8.766, 16.262], [10.351, 4.902, 17.177], [6.989, 0.039, 17.613], [3.383, 2.836, 17.812], [6.431, 3.576, 21.117], [2.65, -0.179, 17.341], [3.786, 6.877, 20.881], [7.826, 1.308, 14.988], [1.11, -0.261, 21.078], [9.768, 0.164, 17.304], [8.432, 2.988, 12.874], [0.91, 8.899, 15.96], [1.992, 1.979, 16.088], [5.649, 2.134, 13.128], [9.998, 8.766, 17.105], [5.702, 7.298, 13.018], [7.438, 1.512, 13.249]]}, "run_times": ["melt and quench of 2 cells with the learned potential PET-MAD, 64 runs (170 atoms): 3,037 to 6,193 s each on 4 vCPUs (AMD EPYC, Intel Xeon).", "r²SCAN relaxation, 128 runs (170 atoms): 350 to 2,711 s each on 16 vCPUs (AMD EPYC, Intel Xeon).", "HSE06 single point, 4 runs (170 atoms): 1,071 to 3,193 s each on 16 vCPUs (AMD EPYC, Intel Xeon)."]}